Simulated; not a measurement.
{"formula": "TmMn12", "space_group": "I-4m2", "property": "Bader charges", "method": {"name": "r²SCAN, with Bader's analysis of the density", "program": "our DFT code", "known_error": "In our tests on ten compounds of lanthanides with 4f in the core, our DFT code's charge on the lanthanide was 0.03 to 0.08 e higher than VASP's, and no other element's differed by more."}, "notes": ["Sites are numbered by element in the order of the structure's list, and are given only where an element's atoms differ by 0.05 e or more.", "A Bader charge is not an oxidation state: in a salt it's usually smaller, and in an alloy it also counts how the atoms share the space.", "Our own script averages the atoms' charges, and gives any maximum of the density on a bond between two like atoms of a non-metal or metalloid to those atoms.", "Electrons between the atoms, as in an electride, count as an atom's unless the density has a maximum there.", "The remaining notes are on the crystal's structure and ground state.", "Tm is calculated as trivalent, with its 4f electrons held in the core, so their moment and levels are left out. Its PAW file is pslibrary's, regenerated with an added f projector that was set by agreement with VASP.", "A non-collinear magnetic order, of which none was calculated, may be lower.", "r²SCAN can give a metal moments that are too large, or that the real one lacks, and can choose the wrong order.", "r²SCAN's large moments on Mn made several metals' volumes over 5% too large in our tests."], "caution": "The crystal's structure or ground state is in some doubt; see the notes after the results.", "values": {"mean_charges_e": {"Tm": 1.56, "Mn": -0.13}, "charges_of_unlike_sites_e": {"Mn1": -0.24, "Mn2": -0.19, "Mn3": 0.05}, "mean_basin_volumes_Å3": {"Tm": 16.4, "Mn": 15.7}}, "structure": {"cell": {"a": 9.02, "c": 5.023}, "sites": [["Tm", "2a", 0, 0, 0], ["Mn", "8h", 0.2465, 0.7465, 0.25], ["Mn", "8i", 0.222, 0, 0.5274], ["Mn", "8i", 0.3513, 0, 0.0354]], "relaxed_in": "r²SCAN", "starting_structure": "a calculated one from the Materials Project"}, "ground_state": {"method": "r²SCAN", "program": "our DFT code", "energy_above_hull_meV_per_atom": 18, "magnetic_order_without_4f_moments": "antiferromagnetic", "kind_of_order_is_decided_in_this_method": false}, "notes_on_the_results": {"notes": ["The remaining notes are on the crystal's structure and ground state.", "The crystal's relaxation began in space group I4/mmm with 13 atoms in the primitive cell, and didn't keep that symmetry.", "The magnetic order is undecided, since the runs disagree on how the lowest states rank.", "Against the structure on which the magnetic orders were first compared, the lowest one's relaxation strains the crystal by up to 1.9% and shifts atoms by up to 0.18 Å."]}, "run_times": {"this_property": ["Our DFT code, r²SCAN single point with Bader charges (26 atoms, 250 k-points, spin-polarised): 2.0 min on 16 vCPUs (AMD EPYC)."]}}